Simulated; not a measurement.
{"formula": "Ca3BiN", "space_group": "Pm-3m", "property": "point defect", "of": {"defect": "Fe on Ca's site"}, "method": {"name": "r²SCAN supercell at one k-point, searched from several starting structures in PBEsol, corrected for its size, and set against HSE06's band edges", "program": "VASP 6.6.1, with our DFT code for the band edges and the permittivity, and pydefect 0.10.1 for the correction", "known_error": "Twenty-nine levels of Ti to Cu, nearly all in tetrahedral semiconductors, were 0.2 eV from measured ones on average, but both in gaps of over 3.5 eV were 0.8 too high; formation energies were 0.5 eV off for Schottky and Frenkel pairs, nearly all in halides, and a like calculation of neutral oxygen vacancies was 0.8 eV off."}, "notes": ["N₂ is taken as no richer than at 1000 K and 1 bar, and all else is at 0 K.", "The remaining notes are on the crystal's structure and ground state.", "The ground state's two gaps alone don't show whether spin–orbit coupling has inverted the bands.", "Without spin–orbit coupling, the gap in r²SCAN of a compound of Pb, Bi or Po can be far wider than the real one, as it is in PbTe and Bi₂Te₃.", "With spin–orbit coupling a gap in r²SCAN is usually too narrow, unless the bands are inverted, so it needn't be nearer the real one than the gap without."], "caution": "Some of these results are doubtful; see the notes after them.", "values": {"host_band_gap_eV": 1.05, "stable_charges": [0], "further_charges_may_be_stable": true, "transition_levels": [], "formation_energy_with_fermi_level_at_valence_band_top_eV": {"+1": 1.17, "0": 1.07, "-1": 2.24, "-2": 4.04}, "formation_energy_with_fermi_level_in_mid_gap_eV": 1.07, "growth_for_these_energies": {"favours_the_defect": "most", "chemical_potentials_from_elements_at_0_K_eV": {"Fe": 0.0, "Ca": -1.58}, "in_equilibrium_with": ["elemental Fe", "N₂ gas at 1000 K and 1 bar", "solid Ca₅Bi₄ from our own calculations"]}, "unpaired_electrons": {"0": 4}}, "structure": {"cell": {"a": 4.885}, "sites": [["Ca", "3c", 0, 0.5, 0.5], ["Bi", "1a", 0, 0, 0], ["N", "1b", 0.5, 0.5, 0.5]], "relaxed_in": "r²SCAN", "starting_structure": "a measured one from the Crystallography Open Database"}, "ground_state": {"method": "r²SCAN", "program": "our DFT code", "energy_above_hull_meV_per_atom": 0, "magnetic_order": "none"}, "notes_on_the_results": {"notes": ["Charges from +2 to −2 were calculated, in a supercell of 50 atoms whose images lie 10.9 Å apart. There, at one mean-value k-point, away from Γ, VASP relaxed 26 defect structures with PBEsol, and then, with r²SCAN, the best at each charge that the defect held. A relaxation stops, often at its first step in the second functional, once it is predicted to gain under 4 meV more in the first or 8 meV in the second, and that gain is counted. One that runs out of steps may have up to 50 meV left. The size correction (after Kumagai and Oba) uses a static permittivity of 24.", "Aligned by the mean electrostatic potential, HSE06's valence-band top lies 0.25 eV below r²SCAN's, and its conduction-band bottom 0.10 eV above r²SCAN's, whose gap is 0.70 eV with the supercell's settings. These values leave out spin–orbit coupling, which narrows the ground state's gap by 0.34 eV. Unless it is said below, a deep level stays put while those edges move, so its depth changes by that edge's shift.", "The defect is neutral at every Fermi level, with no level in the gap. No positive state was found to be stable in the gap (though the crossing (+1/0) lies only 0.10 eV inside the valence band). No negative state was found to be stable in the gap (though the crossing (0/−1) lies only 0.11 eV inside the conduction band).", "At a charge of 0, with four unpaired electrons and 90% of the atoms' spin on one Fe, it has 2 N at 1.97 Å and 4 Bi at 3.55 Å, where Ca had 2 N at 2.44 Å and 4 Bi at 3.45 Å.", "Where Fe has a partly filled d or f shell, its levels are less sure, since r²SCAN misplaces such a shell. At a charge of −2 a state with four unpaired electrons lay lowest in PBEsol, but had some of its charge in a band. So the one that was kept, with two unpaired electrons, may be an excited state, and that charge more stable than it seems.", "At a charge of −2, where it isn't stable, the last carriers may be the band's own, which only so small a cell holds near the defect. An electron that might trap itself beside it wasn't sought. Only the nearest neighbours are listed, so longer bonds may be left out."]}, "run_times": {"this_property": ["Our DFT code, HSE06 single point (5 atoms, 128 k-points): 8 s on 16 vCPUs (AMD EPYC).", "Our DFT code, r²SCAN single point with band energies (5 atoms, 256 k-points, bands at 4 k-points): 8 s on 4 vCPUs (Intel Xeon).", "Our DFT code, r²SCAN DFPT Γ-point phonons, permittivity and Born charges with their ground state (5 atoms, 500 k-points, 2,916-point k-mesh for the density and further k-points of its own for the field's response): 59 s on 4 vCPUs (AMD EPYC 9R45).", "pydefect, finite-size charge corrections, 26 runs: 1 to 3 s each on 4 vCPUs, summing to 54 s.", "Its runs, timed or not, include those on the perfect crystal, and any on an element, but not those behind its hull of competing phases."]}}